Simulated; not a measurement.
{"formula": "Li2CdGeS4", "space_group": "Pmn2_1", "property": "phonon spectrum", "method": {"name": "harmonic phonons by finite displacements in r²SCAN", "program": "The DFT code for the forces and phonopy 4.13 for the interpolation, with our own scripts for the force constants and sums", "known_error": "In our tests of r²SCAN on insulators without moments, the highest optical frequency at Γ, without any longitudinal shift, was typically 1.3% from the measured one (91 crystals) and the entropy at 298 K 1.2% (62), with nine in ten within about 6 and 4%, but one soft polar mode was 30% too low."}, "notes": ["The force constants are from frozen waves at 8 distinct wavevectors, on a superlattice that is at least 12 Å across.", "The LO–TO splitting is from Born charges and ε∞ found by perturbation theory with r²SCAN.", "The optical frequencies at Γ are without the shift of the longitudinal modes.", "The sums over the modes are given whether or not the crystal survives to each temperature, and leave out anharmonicity and thermal expansion.", "An instability between the calculated wavevectors could be missed, as could a weak one to a uniform strain.", "The Debye temperature is that of a Debye spectrum with the same mean frequency, and can lie far from the usual one, which rests on the sound waves.", "The dispersion's lines are in the reciprocal axes of the conventional cell, and run from Γ up to the wave that doubles the primitive cell. A point with * is interpolated, which is least sure for the lowest branches, and can make a real mode imaginary. At ζ = 0 the longitudinal modes have their shift for that direction.", "Wavevectors q are in the reciprocal axes of the conventional cell.", "The remaining notes are on the crystal's structure and ground state.", "The gap in r²SCAN is typically 20 to 30% too narrow, by our tests."], "structure": {"cell": {"a": 7.775, "b": 6.856, "c": 6.403}, "sites": [["Li", "4b", 0.2462, 0.1703, 0], ["Cd", "2a", 0, 0.3513, 0.4987], ["Ge", "2a", 0, 0.6738, 1.001], ["S", "2a", 0, 0.365, 0.8981], ["S", "2a", 0, 0.6926, 0.3473], ["S", "4b", 0.2289, 0.8319, 0.8797]], "relaxed_in": "r²SCAN", "starting_structure": "a measured one from the Crystallography Open Database"}, "values": {"has_imaginary_modes": false, "highest_frequency_cm-1": 438, "optical_frequencies_at_gamma_cm-1": [48, 60, 68, 79, 84, 86, 92, 103, 116, 131, 147, 153, 167, 170, 189, 191, 193, 221, 224, 240, 242, 257, 260, 273, 273, 331, 340, 345, 345, 353, 356, 359, 360, 364, 369, 372, 376, 377, 385, 388, 388, 388, 394, 396, 415], "highest_longitudinal_frequency_at_gamma_cm-1": 438, "frequencies_at_zone_boundary_cm-1": {"q = (0, 1/2, 0)": [34, 38, 48, 57, 60, 69, 85, 86, 89, 99, 100, 111, 112, 124, 164, 164, 168, 179, 186, 213, 228, 230, 235, 236, 256, 259, 266, 277, 338, 343, 347, 348, 349, 353, 354, 358, 370, 373, 378, 378, 386, 386, 388, 388, 395, 410, 420, 421], "q = (0, 0, 1/2)": [44, 44, 50, 50, 62, 62, 84, 84, 88, 88, 107, 107, 114, 114, 158, 158, 167, 167, 203, 203, 230, 230, 248, 248, 263, 263, 269, 269, 343, 343, 351, 351, 352, 352, 361, 361, 373, 373, 376, 376, 385, 385, 389, 389, 399, 399, 421, 421], "q = (1/2, 0, 0)": [45, 45, 48, 48, 75, 75, 87, 87, 106, 106, 108, 108, 139, 139, 158, 158, 173, 173, 189, 189, 221, 221, 242, 242, 261, 261, 274, 274, 331, 331, 347, 347, 350, 350, 356, 356, 367, 367, 379, 379, 385, 385, 387, 387, 393, 393, 430, 430], "q = (0, 1/2, 1/2)": [49, 49, 57, 57, 64, 64, 88, 88, 97, 97, 104, 104, 123, 123, 139, 139, 156, 156, 208, 208, 243, 243, 244, 244, 257, 257, 267, 267, 335, 335, 348, 348, 356, 356, 362, 362, 373, 373, 384, 384, 386, 386, 396, 396, 401, 401, 420, 420], "q = (1/2, 1/2, 0)": [50, 50, 54, 54, 73, 73, 88, 88, 98, 98, 112, 112, 139, 139, 160, 160, 169, 169, 195, 195, 221, 221, 236, 236, 259, 259, 272, 272, 337, 337, 344, 344, 348, 348, 356, 356, 369, 369, 381, 381, 387, 387, 393, 393, 406, 406, 415, 415], "q = (1/2, 1/2, 1/2)": [54, 54, 60, 60, 75, 75, 97, 97, 102, 102, 108, 108, 112, 112, 148, 148, 188, 188, 190, 190, 224, 224, 243, 243, 259, 259, 268, 268, 330, 330, 347, 347, 357, 357, 361, 361, 379, 379, 385, 385, 387, 387, 397, 397, 401, 401, 413, 413], "q = (1/2, 0, 1/2)": [56, 56, 58, 58, 74, 74, 82, 82, 96, 96, 104, 104, 138, 138, 157, 157, 176, 176, 183, 183, 220, 220, 252, 252, 264, 264, 270, 270, 338, 338, 349, 349, 350, 350, 361, 361, 371, 371, 379, 379, 383, 383, 392, 392, 407, 407, 416, 416]}, "dispersion_cm-1": {"(ζ, 0, 0)": {"ζ = 0": [0, 0, 0, 48, 60, 68, 84, 86, 86, 92, 103, 117, 131, 147, 153, 167, 170, 189, 191, 193, 224, 233, 240, 241, 257, 260, 273, 273, 331, 340, 345, 345, 353, 356, 360, 360, 364, 369, 376, 377, 379, 385, 388, 388, 394, 396, 415, 438], "ζ = 1/4*": [23, 24, 51, 58, 60, 69, 81, 87, 94, 104, 104, 114, 125, 151, 154, 164, 170, 185, 186, 194, 221, 227, 241, 242, 259, 261, 273, 274, 331, 336, 346, 346, 351, 353, 358, 358, 365, 369, 378, 379, 381, 385, 387, 389, 394, 394, 421, 437], "ζ = 1/2": [45, 45, 48, 48, 75, 75, 87, 87, 106, 106, 108, 108, 139, 139, 158, 158, 173, 173, 189, 189, 221, 221, 242, 242, 261, 261, 274, 274, 331, 331, 347, 347, 350, 350, 356, 356, 367, 367, 379, 379, 385, 385, 387, 387, 393, 393, 430, 430]}, "(0, ζ, 0)": {"ζ = 0": [0, 0, 0, 48, 60, 68, 79, 84, 86, 92, 103, 117, 131, 147, 153, 167, 170, 189, 191, 194, 221, 224, 241, 242, 257, 260, 273, 279, 334, 340, 345, 345, 353, 359, 360, 364, 369, 372, 376, 377, 381, 385, 388, 388, 390, 394, 410, 437], "ζ = 1/4*": [24, 25, 46, 49, 62, 68, 81, 87, 87, 90, 106, 114, 115, 136, 158, 166, 169, 183, 189, 208, 223, 227, 236, 241, 258, 259, 269, 278, 335, 343, 346, 348, 350, 356, 357, 358, 370, 373, 375, 377, 384, 387, 388, 388, 394, 401, 410, 433], "ζ = 1/2": [34, 38, 48, 57, 60, 69, 85, 86, 89, 99, 100, 111, 112, 124, 164, 164, 168, 179, 186, 213, 228, 230, 235, 236, 256, 259, 266, 277, 338, 343, 347, 348, 349, 353, 354, 358, 370, 373, 378, 378, 386, 386, 388, 388, 395, 410, 420, 421]}, "(0, 0, ζ)": {"ζ = 0": [0, 0, 0, 48, 60, 68, 79, 84, 87, 92, 107, 117, 131, 147, 153, 168, 170, 189, 191, 193, 221, 224, 240, 244, 259, 260, 273, 277, 331, 340, 345, 345, 356, 359, 360, 363, 369, 372, 372, 377, 379, 385, 388, 388, 388, 396, 415, 437], "ζ = 1/4*": [28, 29, 48, 55, 61, 65, 80, 85, 87, 88, 105, 107, 116, 139, 156, 157, 161, 189, 199, 199, 226, 226, 241, 248, 259, 262, 271, 275, 332, 347, 348, 348, 354, 356, 358, 361, 372, 374, 375, 376, 386, 387, 387, 387, 390, 400, 413, 433], "ζ = 1/2": [44, 44, 50, 50, 62, 62, 84, 84, 88, 88, 107, 107, 114, 114, 158, 158, 167, 167, 203, 203, 230, 230, 248, 248, 263, 263, 269, 269, 343, 343, 351, 351, 352, 352, 361, 361, 373, 373, 376, 376, 385, 385, 389, 389, 399, 399, 421, 421]}}, "density_of_states": {"bin_width_cm-1": 25, "percent_of_modes": [0, 3, 9, 7, 8, 2, 6, 4, 3, 6, 8, 0, 0, 9, 12, 15, 5, 1]}, "mean_frequency_cm-1": 244, "mean_frequency_by_element_cm-1": {"Li": 336, "Cd": 95, "Ge": 212, "S": 243}, "debye_temperature_of_the_mean_frequency_K": 468, "widest_gap_cm-1": 51, "branch_groups": [{"branches": 20, "range_cm-1": [0, 213], "kinetic_energy_percent": {"S": 48, "Cd": 26, "Ge": 18}}, {"branches": 8, "range_cm-1": [220, 279], "kinetic_energy_percent": {"S": 82}}, {"branches": 20, "range_cm-1": [330, 438], "kinetic_energy_percent": {"Li": 51, "S": 39, "Ge": 10}}], "zero_point_energy_meV_per_atom": 45.3, "vibrational_free_energy_meV_per_atom": {"50 K": 45, "100 K": 42, "200 K": 27, "298 K": 3, "600 K": -111, "1000 K": -319}, "vibrational_entropy_J_per_K_mol_atoms": {"50 K": 3.2, "100 K": 8.8, "200 K": 19.3, "298 K": 27.4, "600 K": 43.6, "1000 K": 56.1}, "isochoric_heat_capacity_J_per_K_mol_atoms": {"50 K": 5.4, "100 K": 11.3, "200 K": 18.8, "298 K": 21.8, "600 K": 24.1, "1000 K": 24.6}, "isochoric_specific_heat_at_298_K_J_per_g_K": 0.532, "mean_on_site_force_constant_N_per_m": {"Li": 49, "Cd": 91, "Ge": 268, "S": 135}, "rms_displacement_along_one_axis_at_298_K_Å": {"Li": 0.146, "Cd": 0.132, "Ge": 0.101, "S": 0.116}, "rms_displacement_along_one_axis_at_0_K_Å": {"Li": 0.092, "Cd": 0.047, "Ge": 0.042, "S": 0.055}, "rms_displacement_by_axis_at_298_K_Å": {"Li": {"a": 0.142, "b": 0.145, "c": 0.15}, "Cd": {"a": 0.125, "b": 0.138, "c": 0.132}, "Ge": {"a": 0.098, "b": 0.104, "c": 0.103}, "S": {"a": 0.115, "b": 0.117, "c": 0.117}}}, "ground_state": {"method": "r²SCAN", "program": "dft", "energy_above_hull_meV_per_atom": 0, "magnetic_order": "none"}, "notes_on_the_results": {"notes": ["The zone's boundary is listed only where a wave doubles the cell. The softest mode there has 52% of its kinetic energy on Cd, 27% on S and 20% on Ge, and moves the atoms mostly along a. Cd moves furthest."]}, "run_times": {"this_property": ["r²SCAN single point (16 atoms, 64 k-points): 28 s on 4 vCPUs (AMD EPYC).", "r²SCAN single point, 118 runs: from 8 s (16 atoms, 64 k-points) to 26 s (32 atoms, 32 k-points) on 16 vCPUs (AMD EPYC), summing to 32 min.", "r²SCAN DFPT permittivity and Born charges with their ground state (16 atoms, 48 k-points, further k-points of its own for the field's response): 57 s on 16 vCPUs (Intel Xeon).", "phonopy, phonon spectrum and thermal properties from given force constants (16 atoms): 3 s on 4 vCPUs (AMD EPYC).", "phonopy, phonon density of states from given force constants (16 atoms): 2 s on 4 vCPUs (AMD EPYC).", "phonopy, phonon dispersion from given force constants (16 atoms): 2 s on 4 vCPUs (AMD EPYC).", "Together these used 8.9 vCPU-hours."]}}